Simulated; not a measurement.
{"formula": "V3Pt5", "space_group": "P4/mmm", "property": "magnetic ground state among collinear orders", "method": {"name": "r²SCAN", "program": "dft", "known_error": "On metals of V to Ni other than oxides and halides in our tests, it told rightly whether a magnet has a net moment or is an antiferromagnet in 82 of 96, made strong magnets' net moments 14% too large on average, and gave moments to 13 of 22 that have no magnetic order. Its competing phases and elements may have used any of our builds. Put on one zero, their energies agreed within 0.13 meV per atom in nine of ten, but about one magnetic run in fifty ended in another state."}, "notes": ["The moments are spins alone, and a site's is that within a sphere whose radius is about 0.4 of its atom's shortest bond.", "A label such as V1 counts that element's sites, in the structure's order.", "The values with spin–orbit coupling rest on a further run, with no atom moved and the spins started along c. All the others leave it out.", "Plain r²SCAN's moments in the antiferromagnetic metals that we tested were about right where the measured ones are large, but 1 to 2 μB too high where those are about 2 μB or less. Plain r²SCAN also gives moments, small or large, to many metals that have no magnetic order."], "caution": "Some of these results are doubtful; see the notes after them.", "values": {"magnetic_order": "antiferromagnetic", "kind_of_order_is_decided_in_this_method": true, "net_moment_μB_per_formula_unit": 0.0, "site_moments_μB": {"V1": [1.19, -1.19], "V2": [1.06, -1.06]}, "with_spin_orbit": {"sizes_of_spin_moments_μB": {"V": {"from": 1.02, "to": 1.13}}}, "without_it_on_the_same_k_points": {"sizes_of_spin_moments_μB": {"V": {"from": 1.07, "to": 1.2}}}, "list_of_orders_from_another_structure_or_filling": [{"order": "spins opposed in all of the V1–V1 pairs at 2.72 Å (1.1 μB on only 1/3 of the V)", "energy_meV_per_magnetic_atom": -14.2}, {"order": "spins opposed in half of the V1–V1 pairs at 2.72 Å (1.2 μB on only 1/3 of the V)", "energy_meV_per_magnetic_atom": -10.9}, {"order": "no moments", "energy_meV_per_magnetic_atom": 0}]}, "structure": {"cell": {"a": 2.727, "c": 15.583}, "sites": [["V", "1a", 0, 0, 0], ["V", "2h", 0.5, 0.5, 0.3763], ["Pt", "1b", 0, 0, 0.5], ["Pt", "2g", 0, 0, 0.2586], ["Pt", "2h", 0.5, 0.5, 0.1185]], "relaxed_in": "r²SCAN", "starting_structure": "a calculated one from the Alexandria database"}, "ground_state": {"method": "r²SCAN", "program": "dft", "energy_above_hull_meV_per_atom": 26}, "notes_on_the_results": {"notes": ["By their coarse meshes of k-points, the list's energies can be several meV off.", "The runs in the list of orders may have had another structure, spin state or filling of the orbitals than the ground state, so their energies needn't measure the coupling of its spins.", "Spins are opposed in all of the V1–V1 pairs at 2.73 Å and in all of the V2–V2 pairs at 2.73 Å. The spins form alternating (110) layers, 1.9 Å apart. Only some starts reach its moments, and DFT often gives such a metal moments that the real one lacks, so this one's may not be real.", "This is the lowest state found from ten collinear starts and from another calculation's result. The list's distances and energies, per V, are from rougher runs with fewer k-points, on the structure relaxed from parallel spins. The order that ends lowest has all of V1–V1 at 2.72 Å and all of V2–V2 at 2.72 Å opposed. With the two compared states relaxed and with the full k-points, this state lies 43 meV per V below the state without moments.", "The search for the ground state also went on from the structure and moments of another calculation of this crystal, which had ended lower than its usual starts, and whose times aren't counted here."]}}